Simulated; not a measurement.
{"formula": "LuNiO3", "space_group": "P2_1/c", "property": "vacancy", "of": {"defect": "Ni vacancy", "site": ["Ni", "2a", 0, 0, 0], "charge": 0}, "method": {"name": "r²SCAN+U (U = 2.4 eV on Ni) supercell, relaxed in a fixed cell", "program": "dft"}, "notes": ["It is in a ferromagnetic supercell of 80 atoms that repeats every 10.2 Å.", "With a U, the energy of elemental Ni has a shift that is fitted to measured formation enthalpies.", "In the compound the chemical potential of Ni is at most its element's, and wherever it is lower, the vacancy costs less by as much.", "Only the neutral defect was calculated, though in a crystal with a gap a charged one may cost less.", "An element's sites are numbered in the order in which the structure lists them.", "The remaining notes are on the crystal's structure and ground state.", "The measured crystal that matches it was made under high pressure, and may be only metastable at normal pressure.", "In our tests on oxides of divalent Mn or Ni, the gap in r²SCAN with a U was mostly too narrow, by up to 1.8 eV.", "r²SCAN+U can choose the wrong magnetic order, or give one to a crystal that really has none."], "values": {"formation_energy_with_its_atom_put_in_its_element_eV": 4.01, "element_as": "Ni's fitted energy", "change_of_net_moment_muB": -4.0}, "structure": {"cell": {"a": 5.107, "b": 5.483, "c": 8.932, "beta": 124.67}, "sites": [["Lu", "4e", 0.2272, 0.0776, 0.7494], ["Ni", "2a", 0, 0, 0], ["Ni", "2d", 0.5, 0, 0.5], ["O", "4e", 0.143, 0.187, 0.4458], ["O", "4e", 0.2604, 0.7028, 0.4422], ["O", "4e", 0.3696, 0.0373, 0.2567]], "relaxed_in": "r²SCAN+U (U = 2.4 eV on Ni)", "starting_structure": "a measured one from the Crystallography Open Database"}, "ground_state": {"method": "r²SCAN+U", "program": "dft", "energy_above_hull_meV_per_atom": 0, "magnetic_order": "ferromagnetic"}, "notes_on_the_results": {"notes": ["Of the sites that DFT relaxed, the cheapest is Ni1.", "Relaxing moves the nearest atoms: 6 O by 0.07 Å outwards on average.", "The crystal's gap in r²SCAN+U is 0.45 eV, and the vacancy leaves 2.0 holes in the valence band or near it. Electrons or holes crowd the band of so small a cell, and an estimate of that, 0.05 eV, has been taken off the energy.", "If Ni's charge in the crystal is +2, as was assumed, its vacancy leaves two holes. A U can hold them on single atoms, so relaxations were started with them on chosen atoms, and with none chosen. In the lowest, they go partly to 1 Ni at 7.3 Å from the empty site. The moment within that atom's sphere is 1.1 μB, against 1.5 in the crystal. Every start ended in that state. No start put a lone hole on a single anion. Other placements may be lower.", "A learned potential (PET-OMat) gave DFT its first guesses, and found no other low minimum by pushing the atoms around this vacancy. Two further starting structures for DFT, on one of the sites, had a new bond between two of the vacancy's anions. Those gave no clearly lower form. Also relaxed: Ni2, 0.01 eV higher (its largest move is O's 0.26 Å); Ni1 from a starting structure with bonded anions, 1.28 eV higher (its largest move is O's 1.04 Å and its shortest new contact is O–O at 1.45 Å)."]}, "run_times": {"this_property": ["The learned potential PET-OMat, relaxations of a supercell with a vacancy (79 atoms, 2 defect positions): 78 s on 16 vCPUs (AMD EPYC).", "r²SCAN+U relaxation in a fixed cell, 13 runs (16 k-points, spin-polarised): from 3.0 min (80 atoms, 7 steps) to 11 min (79 atoms, 14 steps) on 16 vCPUs (AMD EPYC), summing to 80 min.", "r²SCAN+U single point (20 atoms, 64 k-points, spin-polarised): 29 s on 4 vCPUs (AMD EPYC).", "r²SCAN+U single point, 3 runs (spin-polarised): from 34 s (20 atoms, 192 k-points) to 5.8 min (79 atoms, 48 k-points) on 16 vCPUs (AMD EPYC), summing to 9.3 min.", "Together these used 24 vCPU-hours.", "Its runs, timed or not, include those on the perfect crystal, but not any shared ones behind its element's energy."]}}